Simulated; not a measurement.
{"property": "capture of carriers at a defect's level", "host": "α-Al₂O₃", "formula": "Al2O3", "space_group": "R-3c", "defect": "Ge on a site of Al next to Y on a site of Al", "symbol": "Ge_Al–Y_Al", "level": "(+1/0)", "series": ["Capture at the levels of Ge_Al–Y_Al in α-Al₂O₃", "Capture at the (+1/0) level of Ge_Al in α-Al₂O₃, alone and with a neighbouring defect", "Capture at the (+1/0) level of Y_Al in α-Al₂O₃, alone and with a neighbouring defect"], "method": "Every value is calculated by DFT, and not measured, in our plane-wave PAW DFT code. Each is under its method's name: the screened hybrid HSE06; DD-r²SCAN, which is r²SCAN with a share of 1/ε∞ = 0.322 of unscreened exact exchange; the middle-range hybrid HISS; or plain r²SCAN, whose gap is too narrow. The cell has 190 sites, on r²SCAN's lattice, with one mean-value k-point and smooth cutoffs centred on 510 eV (HSE06 and HISS) and 540 eV (DD-r²SCAN and r²SCAN). Each charge's start came from a search of many sites, shapes and spins in r²SCAN and HSE06, on an earlier build. HSE06 relaxed those starts. To find two states that a downhill path joins, one charge's structure is then given the other charge and relaxed. Each method relaxed both states at those spins, and followed each along the line through the minima, with closed shells kept unpolarised. Lower electronic states were searched for at both minima's structures, and not at the other points. The points take a looser SCF tolerance than the default, which moved a test's energy by under 0.2 meV. Where the carrier leaves its orbital on the defect, the difference of the two curves is extended as a straight line. Levels have Kumagai and Oba's correction (Phys. Rev. B 89, 195205), and count from that method's own band edges. The ions beyond the cell are added, as a second vibration that a point charge displaces, to the relaxation energies, Huang–Rhys factors, light, barriers and cross-sections. Cross-sections follow Alkauskas, Yan and Van de Walle (Phys. Rev. B 90, 075202), on each method's anharmonic curves. All take HSE06's electron–phonon coupling with the bands within 26 meV of the edge, uncorrected for the cell's charge, and a point charge's Sommerfeld factor at HSE06's harmonic mean mass. That analysis is by our own code. There is no spin–orbit coupling, dispersion term, vibrational entropy or narrowing of the gap by vibrations.", "lab_check": {"result": "This kind missed most of the marks that were set before it was compared with measurements. Only its levels passed. The figures are HSE06's, mostly for Si, Ge and GaN, and no gate oxide or silicon nitride was checked.", "levels": "Passed in HSE06 and DD-r²SCAN, and missed in the other two. 55 of 57 were found, and missed by 0.13 eV on average (10% of the gap), and by up to 0.67. DD-r²SCAN's missed by 0.13, HISS's by 0.18 and r²SCAN's by 0.28. Differences within a host missed by 0.14 eV, which is 90% of their mean size, though those over 0.2 eV had the right sign in 93% of pairs. The only three in oxides (Ga₂O₃ and ZnO) were all about 0.4 eV too shallow (34 to 71% of their depth). HSE06's gaps of GaN and AlN are 8% too narrow, and the other hybrids' 5 to 16% too wide. Oxides' gaps may be further off.", "relaxation_energies": "Missed. 20 were too large by 0.17 eV on average (53% of the measured mean), as an offset and not a factor, and the other hybrids' were larger still. In GaN about 0.07 eV of that comes from how the measured ones are defined. Changes within a host were good to 28%, and those over 0.1 eV had the right sign in 96% of pairs. Ten phonon energies were 37% too low, largely as they leave out the ions beyond the cell.", "light": "Missed. All 16 energies were too low, by 0.45 eV on average (17%; DD-r²SCAN's missed by 12% and HISS's by 11%) and by up to 1.3 in ZnO, though changes over 0.2 eV within a host all had the right sign. Ten widths in GaN were within 11% on average, but their order was unreliable.", "cross_sections": "Missed badly. 30 of 44 got a value. The 16 that release under three times their relaxation energy were off by a median factor of 10, and by up to 10⁵. The other 14 were off by a median factor of about 6,000, and by up to 10¹⁰ or more, nearly all too low, as were all 7 at attractive centres.", "barriers": "Missed. The cross-sections' own had a value for only 11, which missed by 0.02 eV on average, or as much as their size. Of the 16 classical barriers on the curves, 8 were under 0.1 eV, and the rest were 0.12 to 2.3 eV. So a high barrier or a small cross-section here doesn't show that the real capture is slow."}, "known_error": "A random sample, of 69 levels of 25 defects, was repeated in HSE06 in a cell about twice as large, at one k-point. In gaps over 2 eV the levels moved by 0.3% of the gap on average, the relaxation energies by 1.5% of their mean and the barriers by 5% of theirs. In narrower gaps those were 1.3%, 7% and 27%, the last mostly in a few cases. Cross-sections typically moved under twofold, but at worst by over 10⁵ (in Ge). By the later, fuller set of those repeats, about one in nine distances between the minima, and one in seven Huang–Rhys factors, moved by 10% or more. Searching 26 crossings in all coordinates changed their barriers by about 20% of their mean, and lowered 5 by over 0.1 eV. In a small cell, VASP's HSE06 repeated 172 sums of the two relaxation energies to 0.3% of their mean in the wider gaps, and to 0.5% in the narrower. In one more it ended in another electronic state, and was 55% higher. A barrier that rests on an extended curve is rough. Searching 61 defects again, with three times the random moves, found a lower state at 7 of their 183 stable charges (4%).", "definitions": "Q is the mass-weighted distance along the straight line from the higher charge's minimum (x = 0) to the lower's (x = 1). A charge's relaxation energy is its energy at the other's structure above its own minimum. Its phonon energy is from the cell's curvature along Q about that minimum, and its Huang–Rhys factor counts the phonons in its relaxation. A barrier on the curves is the least classical energy at which the two states meet, with the carrier at its band's edge. Tunnelling or a crossing off the line can make a real activation energy far lower, and a repulsive centre's field adds to it. Marcus's is (released − λ)²/4λ, for the mean relaxation energy λ, where the two are within twofold. A capture is inverted if it releases more than the final charge's relaxation energy. Light's energies are vertical ones, between the level and that band's edge. They're given where they lie in the gap and both charges keep the carrier on the defect, and don't show that it glows. A width is at half height, for a Gaussian. It takes one vibration along the line for all those in the cell, and so is narrower than they would give wherever soft and stiff ones both take part. A cross-section is for direct capture by many phonons alone, into one final structure, and is the coefficient over √(3kT/m), with the density-of-states mass. It leaves out capture through excited or hydrogen-like states, other vibrations, Auger capture and light, so a real one can be far larger. The carrier is taken to be in its band, though many oxides trap holes by themselves. A host's atom between the sites, with an empty site beside it, has sometimes just swung aside by about 1 Å, with its bonds whole. A small v is a vacancy.", "notes_with_values_in_HSE06_unless_they_name_another_method": ["Some of these results are doubtful; see the notes after them."], "band_gap_eV": {"HSE06": 8.11, "DD-r²SCAN": 10.15, "HISS": 9.45, "r²SCAN": 7.15}, "level_above_valence_band_eV": {"HSE06": 6.06, "DD-r²SCAN": 7.26, "HISS": 6.84, "r²SCAN": 5.22}, "distance_between_the_minima_u½Å": {"HSE06": 2.36, "DD-r²SCAN": 4.25, "HISS": 3.83, "r²SCAN": 2.25}, "longest_move_of_an_atom_Å": {"HSE06": 0.16, "DD-r²SCAN": 0.32, "HISS": 0.28, "r²SCAN": 0.17}, "part_of_each_relaxation_energy_from_ions_beyond_the_cell_eV": 0.39, "states": [{"charge": 1, "net_spin_μB": 0, "structure_in_HSE06": "One Ge lies on a 6-fold site of Al, with 6 O at 1.86 to 1.94 Å. One Y lies 0.40 Å from a 6-fold site of Al, with 8 O at 2.05 to 3.00 Å. Those two atoms are 2.99 Å apart.", "relaxation_energy_eV": {"HSE06": 2.04, "DD-r²SCAN": 2.63, "HISS": 2.5, "r²SCAN": 1.97}, "phonon_energy_meV": {"HSE06": 54, "DD-r²SCAN": 39, "HISS": 41, "r²SCAN": 55}, "Huang_Rhys_factor": {"HSE06": 34.0, "DD-r²SCAN": 61.0, "HISS": 55.0, "r²SCAN": 32.0}}, {"charge": 0, "net_spin_μB": 1, "structure_in_HSE06": "One Ge lies on a 6-fold site of Al, with 6 O at 1.97 to 2.12 Å. One Y lies on a 6-fold site of Al, with 6 O at 2.07 to 2.27 Å. Those two atoms are 2.98 Å apart.", "relaxation_is_a_rough_one_from_an_extended_curve_in": "HSE06 and r²SCAN", "relaxation_energy_eV": {"HSE06": 2.02, "DD-r²SCAN": 2.26, "HISS": 2.27, "r²SCAN": 1.93}, "phonon_energy_meV": {"HSE06": 49, "DD-r²SCAN": 29, "HISS": 32, "r²SCAN": 51}, "Huang_Rhys_factor": {"HSE06": 37.0, "DD-r²SCAN": 68.0, "HISS": 63.0, "r²SCAN": 34.0}}], "electron_capture": {"reaction": "Ge_Al–Y_Al(+1) + e⁻ → Ge_Al–Y_Al(0)", "centre": "attractive", "energy_released_eV": {"HSE06": 2.06, "DD-r²SCAN": 2.89, "HISS": 2.6, "r²SCAN": 1.93}, "barrier_rests_on_an_extended_curve_in": "HSE06, DD-r²SCAN, HISS and r²SCAN", "barrier_on_the_curves_eV": {"HSE06": 0.0, "DD-r²SCAN": 0.07, "HISS": 0.02, "r²SCAN": 0.0}, "Marcus's_barrier_eV": {"HSE06": 0.0, "DD-r²SCAN": 0.02, "HISS": 0.0, "r²SCAN": 0.0}, "emitted_light_eV": {"DD-r²SCAN": 0.62, "HISS": 0.33}, "absorbed_light_that_frees_the_carrier_eV": {"HSE06": 4.09, "DD-r²SCAN": 5.52, "HISS": 5.11, "r²SCAN": 3.9}, "doubts_on_the_cross_section": "A value over 1.1e-13 cm² passes what s-wave scattering allows at 300 K, so it only shows that the capture is very fast.", "direct_multiphonon_cross_section_at_300_K_cm²": {"HSE06": 1.2e-12, "DD-r²SCAN": 7.9e-13, "HISS": 2.2e-12, "r²SCAN": 1.1e-12}, "its_range_among_the_hybrids_in_decades": 0.4, "in_HSE06": {"coupling_eV_per_u½Å": 0.15, "coupling_taken_at": "Ge_Al–Y_Al(0)", "Sommerfeld_factor_at_300_K": 10.0, "coefficient_at_300_K_cm³_per_s": 2.2e-05, "cross_section_cm²": {"150 K": 2.5e-12, "450 K": 7e-13}, "its_activation_energy_near_300_K_eV": -0.03}}, "hole_capture": {"reaction": "Ge_Al–Y_Al(0) + h⁺ → Ge_Al–Y_Al(+1)", "centre": "neutral", "energy_released_eV": {"HSE06": 6.06, "DD-r²SCAN": 7.26, "HISS": 6.84, "r²SCAN": 5.22}, "barrier_on_the_curves_eV": {"HSE06": "over 2.5", "DD-r²SCAN": "over 2.5", "HISS": "over 2.5"}, "Marcus's_barrier_eV": {"HSE06": 2.0, "DD-r²SCAN": 2.36, "HISS": 2.08, "r²SCAN": 1.37}, "emitted_light_eV": {"HSE06": 4.02, "DD-r²SCAN": 4.63, "HISS": 4.34, "r²SCAN": 3.25}, "its_width_at_0_K_eV": {"HSE06": 0.79, "DD-r²SCAN": 0.74, "HISS": 0.75, "r²SCAN": 0.79}, "absorbed_light_that_frees_the_carrier_eV": {"DD-r²SCAN": 9.53, "HISS": 9.12}, "direct_multiphonon_cross_section_at_300_K_cm²": {"HSE06": "under 1e-24", "DD-r²SCAN": "under 1e-24", "HISS": "under 1e-24", "r²SCAN": "under 1e-24"}, "in_HSE06": {"coupling_eV_per_u½Å": 0.029, "coupling_taken_at": "Ge_Al–Y_Al(0)", "Sommerfeld_factor_at_300_K": 1.0}}, "agreement_between_methods": {"the_level_lies": {"in the gap's upper half": "HSE06, DD-r²SCAN, HISS and r²SCAN"}, "the_lower_barrier_on_the_curves_is": {"the electron's": "HSE06, DD-r²SCAN, HISS and r²SCAN"}, "the_electron's_capture_is": {"inverted": "HSE06, DD-r²SCAN and HISS", "not inverted": "r²SCAN"}, "the_hole's_capture_is": {"inverted": "HSE06, DD-r²SCAN, HISS and r²SCAN"}, "range_of_λ_among_the_hybrids_as_percent_of_its_mean": 18}, "atoms_in_HSE06": {"orbital_that_takes_the_carrier": "By Löwdin's projections at x = 0.5 and one k-point, which can make like atoms differ, it has 45% on Ge1 (mostly s), 8% on O2 (mostly p), 8% on O3 (mostly p), 8% on O1 (mostly p), 6% on O6 (mostly p) and 6% on O4 (mostly p), and 2% on the half of the atoms that is furthest from the defect.", "bonds_and_near_distances_that_change_most_Å_from_+1_to_0": ["O4–Ge1 1.935 → 2.123", "O6–Ge1 1.935 → 2.123", "O5–Ge1 1.935 → 2.123", "O10–Y1 3.000 → 3.153", "O12–Y1 3.000 → 3.153", "O11–Y1 3.000 → 3.153"], "columns": "atom | place at x = 0, in Å from the defect's middle | move to x = 1, in Å | moments at x = 0 and 1, in μB | Bader charges likewise", "nearest_atoms": ["Ge1 | 0.00 0.00 -1.50 | 0.00 0.00 -0.12 | 0.00 0.36 | 2.59 1.94", "Y1 | 0.00 0.00 1.50 | 0.00 0.00 -0.14 | 0.00 0.00 | 2.21 2.22", "O1 | -0.91 1.37 -2.38 | -0.10 0.13 -0.04 | 0.00 0.11 | -1.58 -1.60", "O2 | -0.73 -1.47 -2.38 | -0.06 -0.15 -0.04 | 0.00 0.11 | -1.58 -1.60", "O3 | 1.64 0.10 -2.38 | 0.16 0.02 -0.04 | 0.00 0.11 | -1.58 -1.60", "O4 | 0.77 -1.30 -0.29 | 0.05 -0.09 0.05 | 0.00 0.07 | -1.56 -1.58", "O5 | -1.51 -0.02 -0.29 | -0.10 0.00 0.05 | 0.00 0.07 | -1.56 -1.58", "O6 | 0.74 1.32 -0.29 | 0.05 0.09 0.05 | 0.00 0.07 | -1.56 -1.58", "O7 | -0.90 1.78 1.96 | 0.02 -0.02 0.02 | 0.00 0.00 | -1.65 -1.65", "O8 | 1.99 -0.11 1.96 | -0.03 -0.01 0.02 | 0.00 0.00 | -1.65 -1.65", "O9 | -1.09 -1.67 1.96 | 0.00 0.03 0.02 | 0.00 0.00 | -1.65 -1.65", "O10 | 0.90 1.35 4.02 | 0.01 0.01 0.03 | 0.00 0.00 | -1.72 -1.72", "O11 | -1.62 0.10 4.02 | -0.01 0.01 0.03 | 0.00 0.00 | -1.72 -1.72", "O12 | 0.72 -1.45 4.02 | 0.00 -0.01 0.03 | 0.00 0.00 | -1.72 -1.72"]}, "curves_in_HSE06": {"columns": "x | Q in u½Å | the cell's energy in eV above its own minimum, of Ge_Al–Y_Al(+1) | of Ge_Al–Y_Al(0). Brackets mark a point that the curve leaves out, as one charge's electrons are changing their state there or before it, and a dash one that wasn't obtained.", "points": ["-1.07 | -2.52 | 2.622 | –", "-0.81 | -1.90 | 1.418 | –", "-0.54 | -1.28 | 0.618 | (2.760)", "-0.28 | -0.66 | 0.156 | (2.201)", "0.00 | 0.00 | 0.000 | (1.567)", "0.25 | 0.59 | 0.115 | 0.917", "0.50 | 1.18 | 0.442 | 0.408", "0.75 | 1.77 | 0.958 | 0.101", "1.00 | 2.36 | 1.641 | 0.000", "1.29 | 3.05 | 2.631 | 0.133", "1.63 | 3.83 | 3.959 | 0.588", "1.98 | 4.66 | 5.558 | 1.385", "2.36 | 5.56 | 7.477 | 2.582"]}, "host_crystal": {"primitive_cell_Å": ["-4.7596 0.0000 0.0000", "2.3798 -4.1219 0.0000", "-2.3798 1.3740 4.3321"], "supercell_matrix": [[-2, -3, -1], [0, 2, -1], [3, 0, -1]], "nearest_image_Å": 12.7, "means_over_directions_in_r²SCAN": {"optical_permittivity": 3.1, "static_permittivity": 10.1, "mean_longitudinal_optical_phonon_meV": 108}, "masses_of_one_band_and_valley_in_HSE06": {"electron": {"density_of_states": 0.38, "harmonic_mean": 0.38}, "hole": {"density_of_states": 2.1, "harmonic_mean": 0.9}}}, "notes_on_the_results": {"notes_with_values_in_HSE06_unless_they_name_another_method": ["Ge_Al–Y_Al(0) is never the lowest charge (a negative U), by at least 0.42 eV: +1 and -1 are equal at 5.64 eV from the valence band's edge."]}, "run_times": ["HSE06 relaxation and search for lower electronic states in our DFT code, 3 runs (190 atoms): 20 to 31 s each on one H100.", "HSE06 in our DFT code: both charges' relaxations, the points of both curves, and the searches for lower electronic states (190 atoms): 144 s on one H100.", "HSE06 relaxation of the perfect supercell, and band edges in the primitive cell, in our DFT code (190 atoms): 22 s on one H200.", "HSE06 electron–phonon couplings with the band edges in our DFT code (190 atoms): 117 s on one H100.", "DD-r²SCAN in our DFT code: both charges' relaxations, the points of both curves, and the searches for lower electronic states (190 atoms): 180 s on one H100.", "DD-r²SCAN relaxation of the perfect supercell, and band edges in the primitive cell, in our DFT code (190 atoms): 14 s on one H200.", "HISS in our DFT code: both charges' relaxations, the points of both curves, and the searches for lower electronic states (190 atoms): 218 s on one H100.", "HISS relaxation of the perfect supercell, and band edges in the primitive cell, in our DFT code (190 atoms): 28 s on one H200.", "r²SCAN in our DFT code: both charges' relaxations, the points of both curves, and the searches for lower electronic states (190 atoms): 627 s on 32 vCPUs (AMD EPYC 9755).", "r²SCAN relaxation of the perfect supercell, and band edges in the primitive cell, in our DFT code (190 atoms): 12 s on 32 vCPUs (AMD EPYC)."]}